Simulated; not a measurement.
{"material": "amorphous Al₃O₃N", "defect": "Ga in place of Al", "method": "These results are calculated by density functional theory, in the hybrid HSE06 unless a key names another functional. The film is modelled by 6 periodic cells, with no surface, which were chosen from 12 for a low energy and a wide gap. First the learned potential PET-MAD-S 1.6 quenched them from the melt at about 60 K/ps, with springs to keep hot anions from pairing. r²SCAN then aged each by keeping whichever of over 100 local disturbances lowered it, and r²SCAN+rVV10 relaxed it to zero stress. Plain r²SCAN then relaxed its atoms once more. Each site is a random Al atom of a cell. The film only relaxes about the defect, and isn't melted or annealed with it, so an impurity that was there during growth may be bonded otherwise. Our plane-wave PAW DFT code relaxed each charge at fixed volume and spin, first in r²SCAN (500 eV) from distorted starts and from the neighbouring charges' structures, and then in HSE06 (450 eV) from the best of those, at the k-point (¼, ¼, ¼), with Γ too for the band edges. Spin–orbit coupling and zero-point motion are left out. Charged cells have Kumagai and Oba's correction, and vertical levels that of Gake et al., both in our own code, with the film's dielectric constants from perturbation theory in r²SCAN, at Γ in one to three of its cells.", "known_error": "In our tests, mostly on vacancies, H and main-group guests in oxides and nitrides, a site's thermodynamic level in HSE06 moved by 0.05 eV in VASP at the same structures (root mean square), by 0.2 in a cell four times as large, and by 0.2 with 60% more starts, which moved a mean of six sites by 0.1. Most hardly moved, and a few by 1 eV or more. Those starts moved HSE06's vertical levels by 0.4 eV, and formation energies in both HSE06 and r²SCAN by 0.2, apart from two sites in Si₃N₄. Where we compared them, HSE06's gaps of such cells lay from about 1.5 eV under measured ones (SiO₂ and AlN) to about 1 over (Nb₂O₅), so whether a level near an edge is in a real film's gap isn't settled.", "check_against_measurements": "We found no measured level of an identified defect in an amorphous nitride. In HSE06, eleven vertical levels in amorphous oxides were 0.9 eV from measured absorption, photoemission and detrapping energies (root mean square), which misses our bar of 0.6, though an absorption also has the attraction that these leave out. The error in a change was 1.2 eV, against 2.1 for predicting none. HSE06's thermodynamic levels in two silicate glasses failed against redox potentials in melts: under 80% of pairs were in order, and changes were worse than predicting none. A melt compensates each charge and these cells don't, and the errors follow the defect's charge, by about 1 eV for each unit.", "definitions": "A level is the Fermi level at which two relaxed charges are equal in energy, whatever barrier lies between them. A vertical level keeps the atoms of its first charge, and has no attraction between electron and hole. Each method's edges are its own highest filled and lowest empty levels of the same cell with nothing added. They can be tail states, and they and the film's own traps can lie on the miscoordinated atoms that a fast quench leaves. U is the level at which a charge gains an electron less that at which it loses one. It is given only at sites where every carrier is on or beside the defect, and the spin on the Ga changes in both steps with no bond between anions made or broken, so its mean needn't be the difference of the mean levels. A carrier counts as spread if under about half of it lies in a sphere of 15 atoms' volume. So small a cell can't hold a shallow, hydrogen-like state. A state with no unpaired electron is spin-restricted. Each method has its own state of each charge, which is the lowest that it found, except that one with a spread carrier has to be 0.7 eV lower to count, and one with a carrier trapped elsewhere 0.5 eV. Charges that weren't tried can be lower, as the film itself can trap further carriers. A bond is any contact within 0.45 Å of the covalent radii's sum that no third atom bridges at over 80°. Formation energies have the Fermi level at the method's own valence edge, and exchange atoms with α-Ga and fcc Al. They leave out what the glass itself gained, where undoing the defect shows a gain. If the Ga held all the change, its formal valence would be the charge plus 3.", "charges_tried": ["+1", "0", "−1", "−2"], "sites": 6, "levels": [{"charges": "+1/0", "above_valence_edge_in_hse06_ev": {"mean": 0.96, "standard_deviation": 0.38, "sites": 6}, "below_conduction_edge_in_hse06_ev": {"mean": 3.61, "standard_deviation": 0.28, "sites": 6}, "above_valence_edge_by_site_in_hse06_ev": [1.31, 1.43, 1.02, 0.59, 0.89, 0.49], "above_valence_edge_in_r2scan_ev": {"mean": 0.37, "standard_deviation": 0.35, "sites": 6}, "notes_on_hse06": ["At all 6 sites a carrier lies mainly on the film's atoms beyond the defect's first neighbours at charge +1, in a trap that the film has anyway or that the defect made."]}, {"charges": "0/−1", "above_valence_edge_in_hse06_ev": {"mean": 4.84, "standard_deviation": 0.44, "sites": 6}, "below_conduction_edge_in_hse06_ev": {"mean": -0.27, "standard_deviation": 0.23, "sites": 6}, "above_valence_edge_by_site_in_hse06_ev": [5.26, 4.94, 5.05, 4.72, 5.06, 4.02], "above_valence_edge_in_r2scan_ev": {"mean": 4.09, "standard_deviation": 0.42, "sites": 6}, "notes_on_hse06": ["At all 6 sites it lies above the conduction edge, so charge −1 is at best metastable.", "At 1 of the 6 sites the spin changes on the atoms beside the Ga, and hardly on the Ga itself."]}, {"charges": "−1/−2", "above_valence_edge_in_hse06_ev": {"mean": 3.1, "standard_deviation": 0.57, "sites": 6}, "below_conduction_edge_in_hse06_ev": {"mean": 1.47, "standard_deviation": 0.47, "sites": 6}, "above_valence_edge_by_site_in_hse06_ev": [3.83, 3.65, 3.27, 2.43, 2.81, 2.61], "above_valence_edge_where_all_carriers_are_on_or_beside_the_defect_in_hse06_ev": {"mean": 2.95, "standard_deviation": 0.5, "sites": 5}, "above_valence_edge_in_r2scan_ev": {"mean": 2.46, "standard_deviation": 0.58, "sites": 6}, "notes_on_hse06": ["At 1 of the 6 sites a carrier lies mainly on the film's atoms beyond the defect's first neighbours at charge −2, in a trap that the film has anyway or that the defect made.", "At 1 of the 6 sites the spin changes on the atoms beside the Ga, and hardly on the Ga itself."]}, {"charges": "0/−2", "above_valence_edge_in_hse06_ev": {"mean": 3.97, "standard_deviation": 0.46, "sites": 6}, "below_conduction_edge_in_hse06_ev": {"mean": 0.6, "standard_deviation": 0.3, "sites": 6}, "above_valence_edge_by_site_in_hse06_ev": [4.55, 4.3, 4.16, 3.57, 3.94, 3.31], "above_valence_edge_where_all_carriers_are_on_or_beside_the_defect_in_hse06_ev": {"mean": 3.86, "standard_deviation": 0.41, "sites": 5}, "above_valence_edge_in_r2scan_ev": {"mean": 3.28, "standard_deviation": 0.45, "sites": 6}, "notes_on_hse06": ["At 1 of the 6 sites a carrier lies mainly on the film's atoms beyond the defect's first neighbours at charge −2, in a trap that the film has anyway or that the defect made."]}], "vertical_levels": [{"from_charge": "−1", "to_charge": "0", "above_valence_edge_in_hse06_ev": {"mean": 2.33, "standard_deviation": 0.96, "sites": 5}, "below_conduction_edge_in_hse06_ev": {"mean": 2.25, "standard_deviation": 0.84, "sites": 5}, "above_valence_edge_by_site_in_hse06_ev": [3.24, 3.29, 1.54, 2.41, null, 1.18], "notes_on_hse06": ["At 1 of the 6 sites there is no value, as a carrier lay away from the defect, the orbital nearest the gap wasn't the defect's, the changed state wasn't found on it, or a calculation failed. The mean leaves such sites out."]}, {"from_charge": "−1", "to_charge": "−2", "above_valence_edge_in_hse06_ev": {"mean": 4.85, "standard_deviation": 0.41, "sites": 3}, "below_conduction_edge_in_hse06_ev": {"mean": -0.36, "standard_deviation": 0.3, "sites": 3}, "above_valence_edge_by_site_in_hse06_ev": [null, null, 4.92, 5.21, null, 4.41], "notes_on_hse06": ["At 3 of the 6 sites there is no value, as a carrier lay away from the defect, the orbital nearest the gap wasn't the defect's, the changed state wasn't found on it, or a calculation failed. The mean leaves such sites out.", "At 3 of the 6 sites it lies within the conduction band."]}, {"from_charge": "−2", "to_charge": "−1", "above_valence_edge_in_hse06_ev": {"mean": 1.12, "standard_deviation": 0.45, "sites": 5}, "below_conduction_edge_in_hse06_ev": {"mean": 3.43, "standard_deviation": 0.38, "sites": 5}, "above_valence_edge_by_site_in_hse06_ev": [null, 1.42, 1.74, 0.61, 0.91, 0.93], "notes_on_hse06": ["At 1 of the 6 sites there is no value, as a carrier lay away from the defect, the orbital nearest the gap wasn't the defect's, the changed state wasn't found on it, or a calculation failed. The mean leaves such sites out."]}], "u_by_charge_in_hse06_ev": {"−1": {"mean": -1.69, "standard_deviation": 0.45, "sites": 4}}, "states_in_hse06": [{"charge": "+1", "sites_by_where_its_carriers_lie": {"some trapped elsewhere in the film": 6}, "sites_where_it_is_the_lowest_of_the_charges_tried_somewhere_in_the_gap": 6, "sites_by_unpaired_electrons": {"1": 6}, "sites_by_element_with_most_spin": {"N": 6}, "spin_on_the_added_Ga_where_the_state_has_unpaired_electrons": {"mean": 0.0, "standard_deviation": 0.0, "sites": 6}, "bonds_of_the_added_Ga": {"O": {"mean_number": 3.7, "mean_length_angstrom": 1.94}, "N": {"mean_number": 1.0, "mean_length_angstrom": 1.95}}, "formation_energy_in_r2scan_ev": {"mean": 2.41, "standard_deviation": 0.48, "sites": 6}}, {"charge": "0", "sites_where_it_is_the_lowest_of_the_charges_tried_somewhere_in_the_gap": 6, "sites_by_unpaired_electrons": {"0": 6}, "bonds_of_the_added_Ga": {"O": {"mean_number": 3.7, "mean_length_angstrom": 1.93}, "N": {"mean_number": 1.0, "mean_length_angstrom": 1.95}}, "formation_energy_in_r2scan_ev": {"mean": 2.78, "standard_deviation": 0.24, "sites": 6}}, {"charge": "−1", "sites_by_where_its_carriers_lie": {"on or beside the defect": 6}, "sites_where_it_is_the_lowest_of_the_charges_tried_somewhere_in_the_gap": 0, "sites_by_unpaired_electrons": {"1": 6}, "sites_by_element_with_most_spin": {"Ga": 5, "Al": 1}, "spin_on_the_added_Ga_where_the_state_has_unpaired_electrons": {"mean": 0.37, "standard_deviation": 0.15, "sites": 6}, "bonds_of_the_added_Ga": {"O": {"mean_number": 3.0, "mean_length_angstrom": 1.99}, "N": {"mean_number": 0.8, "mean_length_angstrom": 1.97}}, "formation_energy_in_r2scan_ev": {"mean": 6.87, "standard_deviation": 0.47, "sites": 6}}, {"charge": "−2", "sites_by_where_its_carriers_lie": {"on or beside the defect": 5, "some trapped elsewhere in the film": 1}, "sites_where_it_is_the_lowest_of_the_charges_tried_somewhere_in_the_gap": 6, "sites_by_unpaired_electrons": {"0": 6}, "the_guests_spin_and_bonds_are_of": "the 5 of these sites with no carrier elsewhere", "bonds_of_the_added_Ga": {"O": {"mean_number": 1.8, "mean_length_angstrom": 1.97}, "Al": {"mean_number": 1.2, "mean_length_angstrom": 2.59}, "N": {"mean_number": 0.8, "mean_length_angstrom": 1.93}}, "formation_energy_in_r2scan_ev": {"mean": 9.33, "standard_deviation": 0.87, "sites": 6}}], "film": {"cells": 6, "atoms_in_a_cell": {"Al": 48, "N": 16, "O": 48}, "atoms_of_all_its_cells_by_number_of_bonds_in_r2scan": {"Al": {"4": 186, "5": 93, "6": 9}, "N": {"3": 4, "4": 92}, "O": {"2": 8, "3": 255, "4": 25}}, "density_in_r2scan_rvv10_g_per_cm3": 3.16, "static_dielectric_constant_in_r2scan": 9.03, "electronic_dielectric_constant_in_r2scan": 3.19, "gap_in_hse06_ev": 4.57, "gap_in_r2scan_ev": 3.68, "cells_found_to_trap_one_hole_stably_with_nothing_added_in_hse06": "6 of 6", "level_of_that_hole_above_valence_edge_in_hse06_ev": {"mean": 0.97, "standard_deviation": 0.38, "sites": 6}, "cells_found_to_trap_one_electron_stably_with_nothing_added_in_hse06": "0 of 6"}, "run_times": ["a batch of r²SCAN relaxations in our DFT code, 103 runs (112 atoms): 11 to 728 s each on 16 vCPUs (AMD EPYC).", "a batch of r²SCAN single points in our DFT code, 6 runs (112 atoms): 9 to 14 s each on 16 vCPUs (AMD EPYC).", "a batch of HSE06 relaxations in our DFT code, 36 runs (112 atoms): 41 to 901 s each on 16 vCPUs (AMD EPYC, Intel Xeon).", "a batch of HSE06 single points in our DFT code, 12 runs (112 atoms): 21 to 311 s each on 16 vCPUs (AMD EPYC)."]}